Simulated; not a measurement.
{"series": "The ions of Hf(NMe2)2(OH)ₙ, in the gas", "what_changes": "the number of OH ligands, n", "about": "These values are gathered from the members' own records, and the series may have further members that aren't given here. A pair of members is compared in the methods that have both. The methods disagree on it if two put it in opposite orders, each by more than any stated margin, and it's otherwise too close to tell if one is within that margin. Signs are counted likewise. A percentage is null where the mean size is within the margin. Agreement between methods doesn't show that they're right.", "quantities": [{"quantity": "the vertical ionisation energy, in eV", "methods_and_checks": ["Single points in PySCF, in a triple-zeta basis with diffuse functions (quadruple zeta for CCSD(T)), on ωB97X-D3(BJ) structures, with a shared spin–orbit shift and, unless the value is vertical, zero-point energy. A member may never have been made. The check that follows covers only the members that are marked as within it. On 24 measured vertical ionisation energies of transition metals' compounds (d⁰ and d¹⁰ halides and oxides, metallocenes and two carbonyls), ωB97M-V is off by a mean of 0.22 eV (2.3%), which passes the limit of 5% that was set beforehand, as do its trends."], "members": [{"member": "Hf(NMe2)2", "ωB97M-V": 6.07, "PBE0-D3(BJ)": 5.8, "r²SCAN-D4": 5.65, "B2GP-PLYP-D3(BJ)": 5.89, "CCSD(T)": 6.1}, {"member": "Hf(NMe2)2(OH)", "ωB97M-V": 5.77, "PBE0-D3(BJ)": 5.81, "r²SCAN-D4": 5.87, "B2GP-PLYP-D3(BJ)": 5.72}, {"member": "Hf(NMe2)2(OH)2", "ωB97M-V": 7.72, "PBE0-D3(BJ)": 7.31, "r²SCAN-D4": 7.07, "B2GP-PLYP-D3(BJ)": 7.56}], "agreement": {"margin": 0.05, "all methods": {"on_each_member's_sign": {"agree": 3, "disagree": 0}, "on_each_pair's_order": {"agree": 2, "disagree": 1}}, "PBE0-D3(BJ) against ωB97M-V": {"on_each_member's_sign": {"agree": 3, "disagree": 0}, "on_each_pair's_order": {"agree": 2, "disagree": 0, "too_close_to_tell": 1}, "mean_difference": -0.213, "mean_absolute_difference_as_percent_of_the_mean_size": 3.7, "mean_absolute_difference_in_changes_between_members_as_percent_of_their_mean_size": 23.1}, "r²SCAN-D4 against ωB97M-V": {"on_each_member's_sign": {"agree": 3, "disagree": 0}, "on_each_pair's_order": {"agree": 2, "disagree": 1}, "mean_difference": -0.323, "mean_absolute_difference_as_percent_of_the_mean_size": 6.0, "mean_absolute_difference_in_changes_between_members_as_percent_of_their_mean_size": 38.5}, "B2GP-PLYP-D3(BJ) against ωB97M-V": {"on_each_member's_sign": {"agree": 3, "disagree": 0}, "on_each_pair's_order": {"agree": 3, "disagree": 0}, "mean_difference": -0.13, "mean_absolute_difference_as_percent_of_the_mean_size": 2.0, "mean_absolute_difference_in_changes_between_members_as_percent_of_their_mean_size": 6.7}}}, {"quantity": "the adiabatic ionisation energy, in eV", "methods_and_checks": ["Single points in PySCF, in a triple-zeta basis with diffuse functions (quadruple zeta for CCSD(T)), on ωB97X-D3(BJ) structures, with a shared spin–orbit shift and, unless the value is vertical, zero-point energy. A member may never have been made. Each ion has the lowest form that any start reached. Other isomers weren't searched for, and may lie lower. The check that follows covers only the members that are marked as within it. On 23 measured adiabatic ionisation energies of transition metals' compounds (small oxides, carbonyls, Cp compounds and three monofluorides), ωB97M-V is off by a mean of 0.22 eV (2.9%), which passes the limit of 5% that was set beforehand, as do its trends."], "members": [{"member": "Hf(NMe2)2", "ωB97M-V": 5.87, "PBE0-D3(BJ)": 5.61, "r²SCAN-D4": 5.44, "B2GP-PLYP-D3(BJ)": 5.72, "CCSD(T)": 5.95}, {"member": "Hf(NMe2)2(OH)", "ωB97M-V": 5.55, "PBE0-D3(BJ)": 5.57, "r²SCAN-D4": 5.59, "B2GP-PLYP-D3(BJ)": 5.51}, {"member": "Hf(NMe2)2(OH)2", "ωB97M-V": 7.13, "PBE0-D3(BJ)": 6.86, "r²SCAN-D4": 6.69, "B2GP-PLYP-D3(BJ)": 7.08}], "agreement": {"margin": 0.05, "all methods": {"on_each_member's_sign": {"agree": 3, "disagree": 0}, "on_each_pair's_order": {"agree": 2, "disagree": 1}}, "PBE0-D3(BJ) against ωB97M-V": {"on_each_member's_sign": {"agree": 3, "disagree": 0}, "on_each_pair's_order": {"agree": 2, "disagree": 0, "too_close_to_tell": 1}, "mean_difference": -0.17, "mean_absolute_difference_as_percent_of_the_mean_size": 3.0, "mean_absolute_difference_in_changes_between_members_as_percent_of_their_mean_size": 18.4}, "r²SCAN-D4 against ωB97M-V": {"on_each_member's_sign": {"agree": 3, "disagree": 0}, "on_each_pair's_order": {"agree": 2, "disagree": 1}, "mean_difference": -0.277, "mean_absolute_difference_as_percent_of_the_mean_size": 4.9, "mean_absolute_difference_in_changes_between_members_as_percent_of_their_mean_size": 30.4}, "B2GP-PLYP-D3(BJ) against ωB97M-V": {"on_each_member's_sign": {"agree": 3, "disagree": 0}, "on_each_pair's_order": {"agree": 3, "disagree": 0}, "mean_difference": -0.08, "mean_absolute_difference_as_percent_of_the_mean_size": 1.3, "mean_absolute_difference_in_changes_between_members_as_percent_of_their_mean_size": 7.0}}}, {"quantity": "the adiabatic electron affinity, in eV", "methods_and_checks": ["Single points in PySCF, in a triple-zeta basis with diffuse functions (quadruple zeta for CCSD(T)), on ωB97X-D3(BJ) structures, with a shared spin–orbit shift and, unless the value is vertical, zero-point energy. A member may never have been made. Each ion has the lowest form that any start reached. Other isomers weren't searched for, and may lie lower. The check that follows covers only the members that are marked as within it. On 36 measured adiabatic electron affinities of transition metals' compounds (mostly oxides and carbonyls, with only two halides), ωB97M-V is off by a mean of 0.20 eV (9.8%), which passes the limit of 12% that was set beforehand, as do its trends."], "members": [{"member": "Hf(NMe2)2", "note": "In ωB97M-V the anion lies above the neutral and a free electron, so it's at best metastable. Hf(NMe2)2⁻ holds its electron so weakly that more diffuse functions might bind it markedly more.", "ωB97M-V": -0.09, "PBE0-D3(BJ)": 0.09, "r²SCAN-D4": 0.25, "B2GP-PLYP-D3(BJ)": -0.06, "CCSD(T)": -0.06}, {"member": "Hf(NMe2)2(OH)", "ωB97M-V": 0.26, "PBE0-D3(BJ)": 0.22, "r²SCAN-D4": 0.18, "B2GP-PLYP-D3(BJ)": 0.3}, {"member": "Hf(NMe2)2(OH)2", "note": "No form of Hf(NMe2)2(OH)2⁻ was found that holds its electron and lies less than 1 eV above Hf(NMe2)2(OH)2, in ωB97X-D3(BJ) and without zero-point energy."}], "agreement": {"margin": 0.05, "all methods": {"on_each_member's_sign": {"agree": 1, "disagree": 1}, "on_each_pair's_order": {"agree": 0, "disagree": 1}}, "PBE0-D3(BJ) against ωB97M-V": {"on_each_member's_sign": {"agree": 1, "disagree": 1}, "on_each_pair's_order": {"agree": 1, "disagree": 0}, "mean_difference": 0.07, "mean_absolute_difference_as_percent_of_the_mean_size": 62.9, "mean_absolute_difference_in_changes_between_members_as_percent_of_their_mean_size": 62.9}, "r²SCAN-D4 against ωB97M-V": {"on_each_member's_sign": {"agree": 1, "disagree": 1}, "on_each_pair's_order": {"agree": 0, "disagree": 1}, "mean_difference": 0.13, "mean_absolute_difference_as_percent_of_the_mean_size": 120.0, "mean_absolute_difference_in_changes_between_members_as_percent_of_their_mean_size": 120.0}, "B2GP-PLYP-D3(BJ) against ωB97M-V": {"on_each_member's_sign": {"agree": 2, "disagree": 0}, "on_each_pair's_order": {"agree": 1, "disagree": 0}, "mean_difference": 0.035, "mean_absolute_difference_as_percent_of_the_mean_size": 20.0, "mean_absolute_difference_in_changes_between_members_as_percent_of_their_mean_size": 2.9}}}, {"quantity": "the peak of the total cross section for ionisation by electrons, in Å²", "methods_and_checks": ["The binary-encounter-Bethe (BEB) model, on PySCF's Hartree–Fock orbitals with its threshold moved to DFT's ionisation energy, or on G₀W₀'s levels from ωB97X-D3(BJ). Both have core potentials beyond Ne. On 1 measured peak cross section of a transition metal's compound, BEB on Hartree–Fock's levels is off by 0.30 Å² (2.0%), but that is too few to judge."], "members": [{"member": "Hf(NMe2)2", "BEB on Hartree–Fock's levels": 21.1, "BEB on G₀W₀'s levels": 24.0}, {"member": "Hf(NMe2)2(OH)", "BEB on Hartree–Fock's levels": 22.0, "BEB on G₀W₀'s levels": 25.3}, {"member": "Hf(NMe2)2(OH)2", "BEB on Hartree–Fock's levels": 23.1, "BEB on G₀W₀'s levels": 26.7}], "agreement": {"BEB on G₀W₀'s levels against BEB on Hartree–Fock's levels": {"on_each_member's_sign": {"agree": 3, "disagree": 0}, "on_each_pair's_order": {"agree": 3, "disagree": 0}, "mean_difference": 3.27, "mean_absolute_difference_as_percent_of_the_mean_size": 14.8, "mean_absolute_difference_in_changes_between_members_as_percent_of_their_mean_size": 35.0}}}, {"quantity": "the mean static electronic polarisability, in Å³", "methods_and_checks": ["ωB97M-V without its VV10 term, in PySCF, with all electrons in x2c-TZVPPall and diffuse functions. The polarisability is the electronic part alone, from the dipole in small static fields. The check that follows covers only the members that are marked as within it. On 16 measured polarisabilities (of hydrides, halides, three metallocenes and OsO4), ωB97M-V is off by a mean of 0.31 Å³ (3.6%), which passes the limit of 6% that was set beforehand, as do its trends."], "members": [{"member": "Hf(NMe2)2", "ωB97M-V": 22.2}, {"member": "Hf(NMe2)2(OH)", "ωB97M-V": 19.3}, {"member": "Hf(NMe2)2(OH)2", "ωB97M-V": 17.8}]}]}